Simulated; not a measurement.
{"formula": "RbCaInTe3", "space_group": "Cmcm", "property": "Bader charges", "method": {"name": "r²SCAN+rVV10, with Bader's analysis of the density", "program": "our DFT code", "known_error": "In our tests on over 100 crystals, our DFT code's and VASP's mean charges of an element differed by 0.01 e in the median, and by about 0.3 e at most, in perchlorates, where our DFT code's match a calculation with all the electrons."}, "notes": ["Sites are numbered by element in the order of the structure's list, and are given only where an element's atoms differ by 0.05 e or more.", "A Bader charge is not an oxidation state: in a salt it's usually smaller, and in an alloy it also counts how the atoms share the space.", "Our own script averages the atoms' charges, and gives any maximum of the density on a bond between two like atoms of a non-metal or metalloid to those atoms.", "The values leave out spin–orbit coupling.", "The remaining notes are on the crystal's structure and ground state.", "The gap in r²SCAN+rVV10 is typically 20 to 30% too narrow, by our tests.", "With spin–orbit coupling a gap in r²SCAN+rVV10 is usually too narrow, so it needn't be nearer the real one than the gap without."], "values": {"mean_charges_e": {"Rb": 0.81, "Ca": 1.47, "In": 0.74, "Te": -1.01}, "charges_of_unlike_sites_e": {"Te1": -0.96, "Te2": -1.03}, "mean_basin_volumes_Å3": {"Rb": 30.1, "Ca": 14.8, "In": 23.1, "Te": 51.2}}, "structure": {"cell": {"a": 4.529, "b": 16.128, "c": 12.126}, "sites": [["Rb", "4c", 0, 0.2508, 0.25], ["Ca", "4a", 0, 0, 0], ["In", "4c", 0, 0.542, 0.25], ["Te", "4c", 0, 0.931, 0.25], ["Te", "8f", 0, 0.3674, 0.5585]], "relaxed_in": "r²SCAN+rVV10", "starting_structure": "a calculated one from the Open Quantum Materials Database"}, "ground_state": {"method": "r²SCAN+rVV10", "program": "our DFT code", "energy_above_hull_meV_per_atom": 40, "magnetic_order": "none"}, "run_times": {"this_property": ["Our DFT code, r²SCAN+rVV10 single point with Bader charges (12 atoms, 96 k-points): 61 s on 4 vCPUs (Intel Xeon)."]}}